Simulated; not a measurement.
{"formula": "CaGeIrO5", "space_group": "C2/c", "property": "Mössbauer parameters", "of": {"nucleus": "193Ir"}, "method": {"name": "r²SCAN", "program": "dft", "known_error": "These runs use the DFT code's usual PAW data, as the ground state did."}, "notes": ["The hyperfine field rests on the calculated magnetic order, leaves out its orbital and dipolar parts, which can be as large, and isn't given as a value. It has hardly been tested at this nucleus, and may be several times off.", "Spin–orbit coupling is left out, which can move the gradients at and beside Ir. In our tests it moved some heavy elements' by next to nothing, and Bi's in Bi₂Se₃ by over half.", "The gradients are those of the magnetic state, whose order, uneven filling of the orbitals or slight distortion can give a site a gradient or an asymmetry that the structure's symmetry forbids.", "The gradient at Ir depends on how its open d shell is filled, which spin–orbit coupling, left out here, can change. In our tests on four salts of Fe with nearly degenerate d orbitals, the splittings were mostly 1.6 to 3 times too large.", "The remaining notes are on the crystal's structure and ground state.", "The ground state's two gaps alone don't show whether spin–orbit coupling has inverted the bands.", "With spin–orbit coupling a gap in r²SCAN is usually too narrow, unless the bands are inverted, so it needn't be nearer the real one than the gap without.", "r²SCAN can choose the wrong magnetic order, or give one to a crystal that really has none."], "caution": "The crystal's structure or ground state is in some doubt; see the notes after the results.", "values": {"sites": {"Ir": {"isomer_shift_mm_per_s": -1.31, "quadrupole_splitting_mm_per_s": 5.1, "Vzz_1e21_V_per_m2": 33.0, "asymmetry": 0.14, "Vzz_axis": "at 89° to its shortest bond (to O)", "contact_hyperfine_field_T": null}}}, "structure": {"cell": {"a": 6.693, "b": 9.03, "c": 7.065, "beta": 114.79}, "sites": [["Ca", "4e", 0, 0.3369, 0.25], ["Ge", "4e", 0, 0.6877, 0.25], ["Ir", "4a", 0, 0, 0], ["O", "4e", 0, 0.0818, 0.25], ["O", "8f", 0.115, 0.2093, 0.6105], ["O", "8f", 0.1845, 0.438, 0.9307]], "relaxed_in": "r²SCAN", "starting_structure": "a calculated one from the Alexandria database"}, "ground_state": {"method": "r²SCAN", "program": "dft", "energy_above_hull_meV_per_atom": 50, "magnetic_order": "antiferromagnetic"}, "notes_on_the_results": {"notes": ["The parameters are for atoms at rest. Velocities are for the γ ray of 73 keV. The splitting has the sign of eQVzz, for the ground level's tabulated quadrupole moment Q of +751 mb (Stone, IAEA, INDC(NDS)-0833, 2021).", "At Ir the calculation gives a contact hyperfine field of size 14.1 T.", "By Löwdin's projections in the DFT code, Ir's d orbitals hold 7.02 electrons, and dxy + dx²−y² − (dxz + dyz)/2 − dz² is +0.22, with z along the axis of Vzz. These counts move charge from anions to cations, so they compare only between sites with like neighbours, and to about 0.03 electron. A positive imbalance makes Vzz more positive, but uneven p orbitals, which aren't counted, often outweigh it.", "The isomer shift is against Ir metal, from the density at the nucleus by a straight line that is fitted to the measured shifts of 7 sites. So few sites make the known error itself unsure, and five of them are complex ions, which we calculated in salts of our own choice.", "The remaining notes are on the crystal's structure and ground state.", "In r²SCAN, a gap as narrow as this crystal's is often half the real one, or less.", "Spin–orbit coupling takes the ground state's largest spin moment from 0.21 to 0.11 μB."]}, "run_times": {"this_property": ["r²SCAN single point with electric field gradients (16 atoms, 504 k-points, spin-polarised): 2.5 min on 16 vCPUs (Intel Xeon).", "r²SCAN single point (16 atoms, 504 k-points, spin-polarised): 2.2 min on 16 vCPUs (AMD EPYC).", "Together these used 76 vCPU-minutes."]}}